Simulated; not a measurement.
{"formula": "Mn2Ru(CN)6", "space_group": "P-31m", "property": "magnetic ordering temperature, exchange couplings and magnons", "method": {"name": "r²SCAN fit to collinear orders' energies, with a classical Monte Carlo", "program": "The DFT code and UppASD 6.0.2", "known_error": "On insulators in our tests, it came within a quarter of the measured ordering temperature for 8 of 17, and was mostly too high."}, "notes": ["The couplings are from the energies of collinear orders, with the relaxed crystal held. 11 runs were made, in cells of up to 30 atoms. The k-meshes have 24 to 64 points.", "The Curie–Weiss temperature is much rougher than an ordering temperature, and can have the wrong sign where couplings compete.", "With the same couplings, quantum spins S would have mean-field and Curie–Weiss temperatures (S + 1)/S times as large as these classical ones.", "For Cr, Mn, Fe and Ni, r²SCAN's couplings are about 1.2 to 2.2 times too strong (judging by Alaei et al., arXiv:2504.15764). Classical spins order too low, which partly hides that in the temperature.", "The remaining notes are on the crystal's structure and ground state.", "r²SCAN can choose the wrong magnetic order, or give one to a crystal that really has none."], "caution": "Some of these results are doubtful; see the notes after them.", "structure": {"cell": {"a": 6.022, "c": 6.742}, "sites": [["Mn", "2c", "1/3", "2/3", 0], ["Ru", "1b", 0, 0, 0.5], ["C", "6k", 0.2577, 0, 0.3133], ["N", "6k", 0.3885, 0, 0.1842]], "relaxed_in": "r²SCAN", "starting_structure": "a calculated one from the Open Quantum Materials Database"}, "values": {"neel_temperature_K": null}, "ground_state": {"method": "r²SCAN", "program": "dft", "energy_above_hull_meV_per_atom": 149, "magnetic_order": "antiferromagnetic"}, "notes_on_the_results": {"notes": ["The fit is too poor for any of the figures below to be given as a value. Such a misfit comes from couplings of more than two spins, from orbitals that are filled differently in different orders, or from longer couplings than could be fitted.", "They are fitted to E = −Σ J e·e over pairs of unit vectors, so a positive J favours parallel spins. There are 4 couplings, out to 7.0 Å, which take in those of longer bonds. Of the couplings, 3 are too small to tell from none, and taken as none. The fit misses the energies by 0.87 meV per spin, where those energies span 12 meV per spin. The spins are Mn 5.0 μB, by the orders' net moments.", "The chief couplings in meV, each with the first atom's number of such neighbours and how their spins lie: Mn–Mn −3.73 (3 at 3.48 Å, opposed).", "All of one atom's couplings add up to: Mn +11.2 meV. In such a sum each counts as positive where it favours this order. In the model, parallel spins lie 11 meV per spin above this order, with the structure held.", "In the model this order is stable against every small turn, so no spiral, canting or other order lies lower.", "In a classical Monte Carlo (UppASD) it orders at 16 K, against 43 K in mean field. In one direction its order has next to no stiffness, since its layers or chains are hardly coupled or since couplings cancel, and a lone layer or chain of such spins never quite orders. So the Monte Carlo's figure is only an estimate: the temperature at which the order spreads across the finite sample that was simulated, or across one of its layers. Whether and where the real crystal orders would depend on its anisotropy and on quantum fluctuations, which are left out. The Curie–Weiss temperature is −43 K.", "Magnons, by UppASD's linear spin-wave theory without anisotropy: their band is 4.5 meV wide, and long waves travel at 1.7 km/s in the fastest direction. The long waves' speed in the slowest direction couldn't be settled.", "The remaining notes are on the crystal's structure and ground state.", "Without a U, the gap in r²SCAN of a compound with moments on an open d shell can be several times too narrow."]}, "run_times": {"this_property": ["r²SCAN single point, 5 runs (spin-polarised): from 12 s (15 atoms, 4×4×4 k-mesh) to 22 s (30 atoms, 32 k-points) on 4 vCPUs (AMD EPYC), summing to 86 s.", "r²SCAN single point, 6 runs (30 atoms, 24 k-points, spin-polarised): 7 to 11 s each on 16 vCPUs (AMD EPYC), summing to 57 s.", "UppASD, classical Heisenberg Monte Carlo temperature scan with the model's ground state and spin waves (4 spins and 6 couplings per cell, supercells of some thousands of spins): 32 s on 16 vCPUs (AMD EPYC).", "Together these used 29 vCPU-minutes."]}}